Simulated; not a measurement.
{"formula": "K3AcPu2Te6", "space_group": "C2/m", "property": "altermagnetism and spin splitting", "method": {"name": "r²SCAN+rVV10", "program": "dft", "known_error": "Its classing of a given order agreed with a second analysis for all 137 antiferromagnets in our tests, so it is as sure as the calculated order and structure."}, "notes": ["These values belong to the calculated collinear order, which may well not be the real one, and another order would have others.", "The values leave out spin–orbit coupling.", "The remaining notes are on the crystal's structure and ground state.", "A partly filled 5f shell has several states in r²SCAN, and a calculation can end in one that is up to 0.1 eV per atom above the lowest, with another gap and another ranking of the magnetic orders.", "The moments on plutonium are the spins alone, without the orbital moment, which opposes the spin and is usually as large or larger. The real moments on plutonium, and their order, may be quite different, or they may vanish. With five 5f electrons plutonium's real moment is about 1 μB at most, and with six it is zero, so a larger spin here doesn't mean a larger real moment.", "With moments on an open 5f shell, the gap in r²SCAN+rVV10 was typically one to two thirds of HSE06's in our tests, both without spin–orbit coupling, which may narrow them.", "r²SCAN+rVV10 can choose the wrong magnetic order, or give one to a crystal that really has none."], "caution": "The crystal's structure or ground state is in some doubt; see the notes after the results.", "structure": {"cell": {"a": 8.081, "b": 14.017, "c": 8.494, "beta": 108.52}, "sites": [["K", "2a", 0, 0, 0], ["K", "4g", 0, 0.3368, 0], ["Ac", "2d", 0, 0.5, 0.5], ["Pu", "4h", 0, 0.1672, 0.5], ["Te", "4i", 0.2264, 0, 0.7181], ["Te", "8j", 0.2467, 0.3269, 0.7188]], "relaxed_in": "r²SCAN+rVV10", "starting_structure": "a calculated one from the Alexandria database"}, "values": {"is_altermagnet": false, "largest_spin_moment_within_a_sphere_μB": 4.98}, "ground_state": {"method": "r²SCAN+rVV10", "program": "dft", "energy_above_hull_meV_per_atom": 4, "magnetic_order": "antiferromagnetic", "kind_of_order_is_decided_in_this_method": false}, "notes_on_the_results": {"notes": ["In the calculated order, spins are opposed in half of the Pu–Pu pairs at 4.66 Å and in none at 4.69 Å. The real crystal's pattern can be another.", "It isn't an altermagnet, since a translation takes one spin's atoms to the other's, which makes the two spins' bands the same at every k-point. None of the orders that were searched is one.", "The remaining notes are on the crystal's structure and ground state.", "In its magnetic order, a distortion strains the crystal by up to 0.5%, which is averaged out in the structure that is given.", "The ground state's band edges weren't searched for again with spin–orbit coupling, so its gap with that may be too wide."]}}